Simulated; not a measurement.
{"formula": "NaBN2H6", "space_group": "P2_1/c", "property": "effective masses", "method": {"name": "r²SCAN without spin–orbit coupling or phonons, as the bare bands' conductivity masses, averaged over each edge's carriers at 300 K", "program": "The DFT code and BoltzTraP2 26.3.1", "known_error": "We have no test on bands as narrow as its holes', whose masses depend strongly on the functional, and whose real carriers often hop as small polarons, while in our tests the electrons' masses of 12 semiconductors were 8% off HSE06's."}, "notes": ["A carrier's mass is the harmonic mean over directions.", "The distance to the next band is the least at one k-point, among the states within 0.1 eV of the edge.", "Coordinates of k are in the reciprocal axes of the conventional cell.", "The remaining notes are on the crystal's structure and ground state.", "The gap in r²SCAN is typically 20 to 30% too narrow, by our tests."], "caution": "Some of these results are doubtful; see the notes after them.", "values": {"electron_mass_mₑ": 1.4, "electron_masses_by_direction_mₑ": {"along b": 1.2, "at 9° from the normal to the bc plane": 1.5, "at 9° from c": 1.7}, "electron_density_of_states_mass_mₑ": 2.2, "effective_density_of_conduction_states_at_300_K_per_cm3": 8.4e+19, "conduction_bottom_at": "near k = (0.24, 0, −0.4)", "distance_to_the_next_conduction_band_eV": 0.35, "hole_mass_mₑ": 10, "hole_masses_by_direction_mₑ": {"along b": 8.4, "at 7° from c": 9.2, "at 7° from the normal to the bc plane": 15}, "hole_density_of_states_mass_mₑ": 14, "effective_density_of_valence_states_at_300_K_per_cm3": 1.4e+21, "valence_top_at": "Γ", "distance_to_the_next_valence_band_eV": 0.0}, "structure": {"cell": {"a": 5.032, "b": 7.804, "c": 10.152, "beta": 116.59}, "sites": [["Na", "4e", 0.1423, 0.0921, 0.3278], ["B", "4e", 0.1556, 0.737, 0.9589], ["N", "4e", 0.0693, 0.6936, 0.5756], ["N", "4e", 0.3103, 0.6005, 0.692], ["H", "4e", 0.0652, 0.1775, 0.6453], ["H", "4e", 0.0989, 0.1074, 0.9686], ["H", "4e", 0.2671, 0.6498, 0.4117], ["H", "4e", 0.3427, 0.6228, 0.0126], ["H", "4e", 0.4298, 0.6872, 0.7713], ["H", "4e", 0.452, 0.5575, 0.652]], "relaxed_in": "r²SCAN", "starting_structure": "a measured one from the Crystallography Open Database"}, "ground_state": {"method": "r²SCAN", "program": "dft", "energy_above_hull_meV_per_atom": 218, "magnetic_order": "none"}, "notes_on_the_results": {"notes": ["A check of the slopes at some points suggests that the interpolation makes the holes about 7% too light."]}, "run_times": {"this_property": ["r²SCAN single point with band energies, 6 runs (40 atoms, 36 k-points): from 7 s (bands at 2 k-points) to 27 s (bands at 286 k-points) on 16 vCPUs (AMD EPYC), summing to 1.7 min.", "BoltzTraP2, band interpolation and Boltzmann transport (40 atoms, 6 bands, 557 irreducible k-points): 5 s on 4 vCPUs (Intel Xeon).", "Together these used 28 vCPU-minutes."]}}